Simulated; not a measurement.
{"property": "capture of carriers at a defect's level", "host": "α-Al₂O₃", "formula": "Al2O3", "space_group": "R-3c", "defect": "Ni on a site of Al", "symbol": "Ni_Al", "level": "(0/-1)", "series": ["Capture at the levels of Ni_Al in α-Al₂O₃", "Capture at the (0/-1) level of Ni_Al in α-Al₂O₃, alone and with a neighbouring defect", "Capture at the (0/-1) level of defects on a site of Al in α-Al₂O₃", "Capture at the (0/-1) level of Ni on a cation's site, in several hosts"], "method": "Every value is calculated by DFT, and not measured, in our plane-wave PAW DFT code. Each is under its method's name: the screened hybrid HSE06; DD-r²SCAN, which is r²SCAN with a share of 1/ε∞ = 0.322 of unscreened exact exchange; the middle-range hybrid HISS; or plain r²SCAN, whose gap is too narrow. The cell has 190 sites, on r²SCAN's lattice, with one mean-value k-point and smooth cutoffs centred on 510 eV (HSE06 and HISS) and 540 eV (DD-r²SCAN and r²SCAN). Each charge's start came from a search of many sites, shapes and spins in r²SCAN and HSE06. HSE06 relaxed those starts. To find two states that a downhill path joins, one charge's structure is then given the other charge and relaxed. Each method relaxed both states at those spins, and followed each along the line through the minima, with closed shells kept unpolarised. Lower electronic states were searched for at both minima's structures, and not at the other points. The points take a looser SCF tolerance than the default, which moved a test's energy by under 0.2 meV. Where the carrier leaves its orbital on the defect, the difference of the two curves is extended as a straight line. Levels have Kumagai and Oba's correction (Phys. Rev. B 89, 195205), and count from that method's own band edges. The ions beyond the cell are added, as a second vibration that a point charge displaces, to the relaxation energies, Huang–Rhys factors, light, barriers and cross-sections. Cross-sections follow Alkauskas, Yan and Van de Walle (Phys. Rev. B 90, 075202), on each method's anharmonic curves. All take HSE06's electron–phonon coupling with the bands within 26 meV of the edge, uncorrected for the cell's charge, and a point charge's Sommerfeld factor at HSE06's harmonic mean mass. That analysis is by our own code. There is no spin–orbit coupling, dispersion term, vibrational entropy or narrowing of the gap by vibrations.", "lab_check": {"result": "This kind missed most of the marks that were set before it was compared with measurements. Only its levels passed. The figures are HSE06's, mostly for Si, Ge and GaN, and no gate oxide or silicon nitride was checked.", "levels": "Passed in HSE06 and DD-r²SCAN, and missed in the other two. 55 of 57 were found, and missed by 0.13 eV on average (10% of the gap), and by up to 0.67. DD-r²SCAN's missed by 0.13, HISS's by 0.18 and r²SCAN's by 0.28. Differences within a host missed by 0.14 eV, which is 90% of their mean size, though those over 0.2 eV had the right sign in 93% of pairs. The only three in oxides (Ga₂O₃ and ZnO) were all about 0.4 eV too shallow (34 to 71% of their depth). HSE06's gaps of GaN and AlN are 8% too narrow, and the other hybrids' 5 to 16% too wide. Oxides' gaps may be further off.", "relaxation_energies": "Missed. 20 were too large by 0.17 eV on average (53% of the measured mean), as an offset and not a factor, and the other hybrids' were larger still. In GaN about 0.07 eV of that comes from how the measured ones are defined. Changes within a host were good to 28%, and those over 0.1 eV had the right sign in 96% of pairs. Ten phonon energies were 37% too low, largely as they leave out the ions beyond the cell.", "light": "Missed. All 16 energies were too low, by 0.45 eV on average (17%; DD-r²SCAN's missed by 12% and HISS's by 11%) and by up to 1.3 in ZnO, though changes over 0.2 eV within a host all had the right sign. Ten widths in GaN were within 11% on average, but their order was unreliable.", "cross_sections": "Missed badly. 30 of 44 got a value. The 16 that release under three times their relaxation energy were off by a median factor of 10, and by up to 10⁵. The other 14 were off by a median factor of about 6,000, and by up to 10¹⁰ or more, nearly all too low, as were all 7 at attractive centres.", "barriers": "Missed. The cross-sections' own had a value for only 11, which missed by 0.02 eV on average, or as much as their size. Of the 16 classical barriers on the curves, 8 were under 0.1 eV, and the rest were 0.12 to 2.3 eV. So a high barrier or a small cross-section here doesn't show that the real capture is slow."}, "known_error": "A random sample, of 69 levels of 25 defects, was repeated in HSE06 in a cell about twice as large, at one k-point. In gaps over 2 eV the levels moved by 0.3% of the gap on average, the relaxation energies by 1.5% of their mean and the barriers by 5% of theirs. In narrower gaps those were 1.3%, 7% and 27%, the last mostly in a few cases. Cross-sections typically moved under twofold, but at worst by over 10⁵ (in Ge). By the later, fuller set of those repeats, about one in nine distances between the minima, and one in seven Huang–Rhys factors, moved by 10% or more. Searching 26 crossings in all coordinates changed their barriers by about 20% of their mean, and lowered 5 by over 0.1 eV. In a small cell, VASP's HSE06 repeated 172 sums of the two relaxation energies to 0.3% of their mean in the wider gaps, and to 0.5% in the narrower. In one more it ended in another electronic state, and was 55% higher. A barrier that rests on an extended curve is rough. Searching 47 defects again, with three times the random moves, found a state that was over 0.1 eV lower at 5 of their 154 stable charges (3%), all in oxides.", "definitions": "Q is the mass-weighted distance along the straight line from the higher charge's minimum (x = 0) to the lower's (x = 1). A charge's relaxation energy is its energy at the other's structure above its own minimum. Its phonon energy is from the cell's curvature along Q about that minimum, and its Huang–Rhys factor counts the phonons in its relaxation. A barrier on the curves is the least classical energy at which the two states meet, with the carrier at its band's edge. Tunnelling or a crossing off the line can make a real activation energy far lower, and a repulsive centre's field adds to it. Marcus's is (released − λ)²/4λ, for the mean relaxation energy λ, where the two are within twofold. A capture is inverted if it releases more than the final charge's relaxation energy. Light's energies are vertical ones, between the level and that band's edge. They're given where they lie in the gap and both charges keep the carrier on the defect, and don't show that it glows. A width is at half height, for a Gaussian. It takes one vibration along the line for all those in the cell, and so is narrower than they would give wherever soft and stiff ones both take part. A cross-section is for direct capture by many phonons alone, into one final structure, and is the coefficient over √(3kT/m), with the density-of-states mass. It leaves out capture through excited or hydrogen-like states, other vibrations, Auger capture and light, so a real one can be far larger. The carrier is taken to be in its band, though many oxides trap holes by themselves. A host's atom between the sites, with an empty site beside it, has sometimes just swung aside by about 1 Å, with its bonds whole. A small v is a vacancy.", "notes_with_values_in_HSE06_unless_they_name_another_method": ["Some of these results are doubtful; see the notes after them."], "band_gap_eV": {"HSE06": 8.11, "DD-r²SCAN": 10.15, "HISS": 9.45, "r²SCAN": 7.15}, "level_above_valence_band_eV": {"HSE06": 2.18, "DD-r²SCAN": 2.58, "HISS": 2.44, "r²SCAN": 1.89}, "distance_between_the_minima_u½Å": {"HSE06": 1.39, "DD-r²SCAN": 1.44, "HISS": 1.47, "r²SCAN": 1.25}, "longest_move_of_an_atom_Å": {"HSE06": 0.12, "DD-r²SCAN": 0.13, "HISS": 0.13, "r²SCAN": 0.14}, "part_of_each_relaxation_energy_from_ions_beyond_the_cell_eV": 0.39, "states": [{"charge": 0, "net_spin_μB": 1, "structure_in_HSE06": "One Ni lies on a 6-fold site of Al, with 6 O at 1.89 to 2.04 Å.", "relaxation_energy_eV": {"HSE06": 1.23, "DD-r²SCAN": 1.28, "HISS": 1.38, "r²SCAN": 1.09}, "phonon_energy_meV": {"HSE06": 64, "DD-r²SCAN": 64, "HISS": 66, "r²SCAN": 64}, "Huang_Rhys_factor": {"HSE06": 17.0, "DD-r²SCAN": 17.0, "HISS": 19.0, "r²SCAN": 14.0}}, {"charge": -1, "net_spin_μB": 2, "structure_in_HSE06": "One Ni lies on a 6-fold site of Al, with 6 O at 1.97 to 2.07 Å.", "relaxation_energy_eV": {"HSE06": 1.38, "DD-r²SCAN": 1.49, "HISS": 1.53, "r²SCAN": 1.21}, "phonon_energy_meV": {"HSE06": 64, "DD-r²SCAN": 65, "HISS": 64, "r²SCAN": 65}, "Huang_Rhys_factor": {"HSE06": 19.0, "DD-r²SCAN": 21.0, "HISS": 21.0, "r²SCAN": 16.0}}], "electron_capture": {"reaction": "Ni_Al(0) + e⁻ → Ni_Al(-1)", "centre": "neutral", "energy_released_eV": {"HSE06": 5.93, "DD-r²SCAN": 7.57, "HISS": 7.01, "r²SCAN": 5.26}, "barrier_on_the_curves_eV": {"HSE06": "over 2.5", "DD-r²SCAN": "over 2.5", "HISS": "over 2.5", "r²SCAN": "over 2.5"}, "Marcus's_barrier_eV": {"HSE06": "over 2.5", "DD-r²SCAN": "over 2.5", "HISS": "over 2.5", "r²SCAN": "over 2.5"}, "emitted_light_eV": {"HSE06": 4.56, "DD-r²SCAN": 6.08, "HISS": 5.48, "r²SCAN": 4.05}, "its_width_at_0_K_eV": {"HSE06": 0.79, "DD-r²SCAN": 0.82, "HISS": 0.83, "r²SCAN": 0.75}, "absorbed_light_that_frees_the_carrier_eV": {"HSE06": 7.17, "DD-r²SCAN": 8.85, "HISS": 8.39, "r²SCAN": 6.35}, "doubts_on_the_cross_section": "In HSE06 the capture releases over three times its relaxation energy, where one vibration gives far too little, and other routes usually take over.", "direct_multiphonon_cross_section_at_300_K_cm²": {"HSE06": "under 1e-24", "DD-r²SCAN": "under 1e-24", "HISS": "under 1e-24", "r²SCAN": "under 1e-24"}, "in_HSE06": {"coupling_eV_per_u½Å": 0.001, "coupling_taken_at": "Ni_Al(0)", "Sommerfeld_factor_at_300_K": 1.0}}, "hole_capture": {"reaction": "Ni_Al(-1) + h⁺ → Ni_Al(0)", "centre": "attractive", "energy_released_eV": {"HSE06": 2.18, "DD-r²SCAN": 2.58, "HISS": 2.44, "r²SCAN": 1.89}, "barrier_rests_on_an_extended_curve_in": "HSE06, DD-r²SCAN, HISS and r²SCAN", "Marcus's_barrier_eV": {"HSE06": 0.15, "DD-r²SCAN": 0.26, "HISS": 0.17, "r²SCAN": 0.12}, "emitted_light_eV": {"HSE06": 0.95, "DD-r²SCAN": 1.3, "HISS": 1.06, "r²SCAN": 0.8}, "its_width_at_0_K_eV": {"DD-r²SCAN": 0.66, "HISS": 0.7}, "absorbed_light_that_frees_the_carrier_eV": {"HSE06": 3.56, "DD-r²SCAN": 4.07, "HISS": 3.97, "r²SCAN": 3.1}, "doubts_on_the_cross_section": "The coupling along the line is very weak, as it is where symmetry forbids it, so other vibrations, or a band just past the edge, may carry the capture. An attractive centre often captures much faster through its hydrogen-like states.", "direct_multiphonon_cross_section_at_300_K_cm²": {"HSE06": 1.4e-18, "DD-r²SCAN": 3.7e-20, "HISS": 4.6e-19, "r²SCAN": 1.7e-18}, "its_range_among_the_hybrids_in_decades": 1.6, "in_HSE06": {"coupling_eV_per_u½Å": 0.0006, "coupling_taken_at": "Ni_Al(0)", "Sommerfeld_factor_at_300_K": 15.0, "coefficient_at_300_K_cm³_per_s": 1.1e-11, "cross_section_cm²": {"150 K": 2.2e-18, "450 K": 1.4e-18}, "its_activation_energy_near_300_K_eV": -0.01}}, "agreement_between_methods": {"the_level_lies": {"in the gap's lower half": "HSE06, DD-r²SCAN, HISS and r²SCAN"}, "the_lower_barrier_on_the_curves_is": {"the hole's": "HSE06, DD-r²SCAN, HISS and r²SCAN"}, "the_electron's_capture_is": {"inverted": "HSE06, DD-r²SCAN, HISS and r²SCAN"}, "the_hole's_capture_is": {"inverted": "HSE06, DD-r²SCAN, HISS and r²SCAN"}, "range_of_λ_among_the_hybrids_as_percent_of_its_mean": 11}, "atoms_in_HSE06": {"orbital_that_takes_the_carrier": "By Löwdin's projections at x = 0.5 and one k-point, which can make like atoms differ, it has 47% on Ni1 (mostly d), 12% on O1 (mostly p), 12% on O2 (mostly p), 11% on O3 (mostly p) and 11% on O4 (mostly p), and 0% on the half of the atoms that is furthest from the defect.", "bonds_and_near_distances_that_change_most_Å_from_0_to_-1": ["O3–Ni1 1.915 → 2.073", "O4–Ni1 1.919 → 2.073", "O1–Al2 1.984 → 1.883", "O2–Al1 1.973 → 1.883", "O1–Ni1 1.889 → 1.974", "O2–Ni1 1.890 → 1.975"], "columns": "atom | place at x = 0, in Å from the defect's middle | move to x = 1, in Å | moments at x = 0 and 1, in μB | Bader charges likewise", "nearest_atoms": ["Ni1 | 0.00 0.00 0.00 | 0.00 0.00 0.08 | 0.86 1.69 | 1.51 1.31", "O1 | 1.66 -0.10 0.89 | 0.11 -0.03 0.05 | -0.01 0.04 | -1.51 -1.64", "O2 | -0.73 1.50 0.89 | -0.04 0.10 0.05 | -0.01 0.04 | -1.51 -1.64", "O3 | -1.45 0.00 -1.25 | -0.07 -0.01 -0.08 | -0.01 0.05 | -1.52 -1.66", "O4 | 0.74 -1.25 -1.26 | 0.03 -0.06 -0.07 | -0.01 0.05 | -1.53 -1.66", "O5 | -0.99 -1.45 0.93 | -0.01 -0.01 0.01 | 0.08 0.04 | -1.61 -1.64", "O6 | 0.74 1.33 -1.35 | 0.00 -0.01 0.02 | 0.09 0.05 | -1.62 -1.66", "Al1 | 0.00 2.75 2.22 | -0.02 0.00 0.00 | 0.00 0.00 | 2.59 2.59", "Al2 | 2.37 -1.38 2.23 | 0.02 0.02 -0.01 | 0.00 0.00 | 2.59 2.59"]}, "curves_in_HSE06": {"columns": "x | Q in u½Å | the cell's energy in eV above its own minimum, of Ni_Al(0) | of Ni_Al(-1). Brackets mark a point that the curve leaves out, as one charge's electrons are changing their state there or before it, and a dash one that wasn't obtained.", "points": ["-1.53 | -2.11 | 2.623 | 6.982", "-1.15 | -1.59 | 1.418 | 4.902", "-0.77 | -1.07 | 0.616 | 3.249", "-0.39 | -0.54 | 0.152 | 1.950", "0.00 | 0.00 | 0.000 | 0.982", "0.25 | 0.35 | 0.058 | 0.545", "0.50 | 0.69 | 0.225 | 0.239", "0.75 | 1.04 | 0.493 | 0.059", "1.00 | 1.39 | (0.838) | 0.000", "1.38 | 1.92 | (1.402) | 0.136", "1.81 | 2.51 | – | 0.595", "2.25 | 3.11 | – | 1.396", "2.71 | 3.76 | – | 2.597"]}, "host_crystal": {"primitive_cell_Å": ["-4.7596 0.0000 0.0000", "2.3798 -4.1219 0.0000", "-2.3798 1.3740 4.3321"], "supercell_matrix": [[-2, -3, -1], [0, 2, -1], [3, 0, -1]], "nearest_image_Å": 12.7, "means_over_directions_in_r²SCAN": {"optical_permittivity": 3.1, "static_permittivity": 10.1, "mean_longitudinal_optical_phonon_meV": 108}, "masses_of_one_band_and_valley_in_HSE06": {"electron": {"density_of_states": 0.38, "harmonic_mean": 0.38}, "hole": {"density_of_states": 2.1, "harmonic_mean": 0.9}}}, "notes_on_the_results": {"notes_with_values_in_HSE06_unless_they_name_another_method": ["At the other charge's structure Ni_Al(0) has a lower electronic state than the one whose values are given: by 0.20 eV in DD-r²SCAN (net spin 3 μB).", "In HSE06 the carrier changes its orbital on the defect between the minima. The curves keep to one orbital, so barriers beyond that change are less sure."]}, "run_times": ["HSE06 relaxation and search for lower electronic states in our DFT code, 3 runs (190 atoms): 19 to 48 s each on one H100.", "HSE06 in our DFT code: both charges' relaxations, the points of both curves, and the searches for lower electronic states (190 atoms): 197 s on one H100.", "HSE06 relaxation of the perfect supercell, and band edges in the primitive cell, in our DFT code (190 atoms): 22 s on one H200.", "HSE06 electron–phonon couplings with the band edges in our DFT code (190 atoms): 170 s on one H100.", "DD-r²SCAN in our DFT code: both charges' relaxations, the points of both curves, and the searches for lower electronic states (190 atoms): 363 s on one H100.", "DD-r²SCAN relaxation of the perfect supercell, and band edges in the primitive cell, in our DFT code (190 atoms): 14 s on one H200.", "HISS in our DFT code: both charges' relaxations, the points of both curves, and the searches for lower electronic states (190 atoms): 284 s on one H100.", "HISS relaxation of the perfect supercell, and band edges in the primitive cell, in our DFT code (190 atoms): 28 s on one H200.", "r²SCAN in our DFT code: both charges' relaxations, the points of both curves, and the searches for lower electronic states (190 atoms): 913 s on 32 vCPUs (AMD EPYC 9755).", "r²SCAN relaxation of the perfect supercell, and band edges in the primitive cell, in our DFT code (190 atoms): 12 s on 32 vCPUs (AMD EPYC)."]}